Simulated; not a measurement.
{"formula": "MgInTiCl6", "space_group": "Cc", "property": "electric field gradients and quadrupole couplings", "method": {"name": "r²SCAN+U+rVV10 (U = 1.4 eV on Ti)", "program": "dft", "known_error": "In our tests on 74 crystals, none a known magnet or with a U, 83 quadrupole couplings lay typically 10% from the measured ones, but small ones can be far off, and in four salts with nearly degenerate d orbitals Fe's Mössbauer splittings were mostly 1.6 to 3 times too large."}, "notes": ["The gradients are for atoms at rest. Vzz is the tensor's principal value of largest size. A coupling is the size of eQVzz/h, for the isotope's tabulated quadrupole moment Q (Stone, IAEA, INDC(NDS)-0833, 2021). A site's number counts its element's sites in the structure's order.", "Spin–orbit coupling is left out, which can move the gradients at and beside In. In our tests it moved some heavy elements' by next to nothing, and Bi's in Bi₂Se₃ by over half.", "The gradients are those of the magnetic state, whose order, uneven filling of the orbitals or slight distortion can give a site a gradient or an asymmetry that the structure's symmetry forbids. Where it makes a site's atoms differ, the largest is given. An NQR line leaves out the hyperfine field of that order, which would split it.", "The remaining notes are on the crystal's structure and ground state.", "In our tests on five chlorides and bromides, the gap in r²SCAN with a U was up to 1.5 eV too narrow.", "r²SCAN+U+rVV10 can choose the wrong magnetic order, or give one to a crystal that really has none.", "A U can give moments to a compound with one d electron that really has none, as it does the metal SrVO₃, and VO₂, whose ions really pair.", "With a U, an order of the d orbitals can distort a crystal far more than it really does."], "caution": "Some of these results are doubtful; see the notes after them.", "structure": {"cell": {"a": 6.425, "b": 11.122, "c": 13.59, "beta": 90.03}, "sites": [["Mg", "4a", 0, 0.1651, 0], ["In", "4a", 0.0072, 0.4997, 0.75], ["Ti", "4a", 0.0037, 0.1674, 0.5], ["Cl", "4a", 0.1318, 0.0048, 0.3974], ["Cl", "4a", 0.1872, 0.3121, 0.3948], ["Cl", "4a", 0.1931, 0.3146, 0.8975], ["Cl", "4a", 0.312, 0.1844, 0.6031], ["Cl", "4a", 0.3219, 0.1868, 0.1022], ["Cl", "4a", 0.3783, 0.4971, 0.1052]], "relaxed_in": "r²SCAN+U+rVV10 (U = 1.4 eV on Ti)", "starting_structure": "a calculated one from the Alexandria database"}, "values": {"sites": {"Mg": {"Vzz_1e21_V_per_m2": 0.091, "asymmetry": 0.95, "isotope": "25Mg", "quadrupole_coupling_size_MHz": 0.437, "highest_NQR_line_MHz": 0.117}, "In": {"Vzz_1e21_V_per_m2": -1.9, "asymmetry": 0.13, "isotope": "115In", "quadrupole_coupling_size_MHz": 35.5, "highest_NQR_line_MHz": 5.91}, "Ti": {"Vzz_1e21_V_per_m2": 8.67, "asymmetry": 0.43, "isotope": "49Ti", "quadrupole_coupling_size_MHz": 51.8, "highest_NQR_line_MHz": 10.9}, "Cl1": {"Vzz_1e21_V_per_m2": -5.81, "asymmetry": 0.96, "Vzz_axis": "at 89° to its shortest bond (to Ti)", "isotope": "35Cl", "quadrupole_coupling_size_MHz": 11.5, "highest_NQR_line_MHz": 6.56}, "Cl2": {"Vzz_1e21_V_per_m2": -6.71, "asymmetry": 0.7, "Vzz_axis": "at 87° to its shortest bond (to Ti)", "isotope": "35Cl", "quadrupole_coupling_size_MHz": 13.2, "highest_NQR_line_MHz": 7.14}, "Cl3": {"Vzz_1e21_V_per_m2": -6.95, "asymmetry": 0.73, "Vzz_axis": "at 88° to its shortest bond (to Ti)", "isotope": "35Cl", "quadrupole_coupling_size_MHz": 13.7, "highest_NQR_line_MHz": 7.45}, "Cl4": {"Vzz_1e21_V_per_m2": -5.77, "asymmetry": 0.95, "Vzz_axis": "at 89° to its shortest bond (to Ti)", "isotope": "35Cl", "quadrupole_coupling_size_MHz": 11.4, "highest_NQR_line_MHz": 6.5}, "Cl5": {"Vzz_1e21_V_per_m2": -6.76, "asymmetry": 0.77, "Vzz_axis": "at 88° to its shortest bond (to Ti)", "isotope": "35Cl", "quadrupole_coupling_size_MHz": 13.4, "highest_NQR_line_MHz": 7.31}, "Cl6": {"Vzz_1e21_V_per_m2": -6.92, "asymmetry": 0.66, "Vzz_axis": "at 87° to its shortest bond (to Ti)", "isotope": "35Cl", "quadrupole_coupling_size_MHz": 13.7, "highest_NQR_line_MHz": 7.32}}}, "ground_state": {"method": "r²SCAN+U+rVV10", "program": "dft", "energy_above_hull_meV_per_atom": 19, "magnetic_order": "ferromagnetic", "kind_of_order_is_decided_in_this_method": false}, "notes_on_the_results": {"notes": ["By Löwdin's projections, Cl3's p orbital along the axis of Vzz holds 1.93 electrons, and the two across it 1.81 each on average; Cl5's p orbital along the axis of Vzz holds 1.93 electrons, and the two across it 1.81 each on average; Cl6's p orbital along the axis of Vzz holds 1.94 electrons, and the two across it 1.82 each on average. These counts move charge from anions to cations, so they compare only between sites with like neighbours, and to about 0.03 electron. In our tests an imbalance of under 0.2 electron followed the gradient poorly.", "Where the asymmetry is near 1, Vzz's sign and axis say little.", "The remaining notes are on the crystal's structure and ground state.", "The crystal's relaxation began in space group P-31c with 18 atoms in the primitive cell, and didn't keep that symmetry.", "The magnetic order is undecided, since the lowest states are too close to rank with confidence.", "The gap depends on the order: in r²SCAN+U+rVV10 and on the same k-points, another state, with opposed spins and no net moment, has a gap that is 0.14 eV wider.", "The electrons with a U may settle in several states, and this is the lowest that a search found in this cell."]}, "run_times": {"this_property": ["r²SCAN+U+rVV10 single point with electric field gradients (18 atoms, 80 k-points, spin-polarised): 77 s on 16 vCPUs (Intel Xeon).", "r²SCAN+U+rVV10 single point (18 atoms, 80 k-points, spin-polarised): 97 s on 16 vCPUs (Intel Xeon).", "Together these used 46 vCPU-minutes."]}}